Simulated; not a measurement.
{"formula": "Ti(PO4)F", "space_group": "C2/c", "property": "Bader charges", "method": {"name": "r²SCAN, with Bader's analysis of the density", "program": "our DFT code", "known_error": "In our tests on over 100 crystals, our DFT code's and VASP's mean charges of an element differed by 0.01 e in the median, and by about 0.3 e at most, in perchlorates, where our DFT code's match a calculation with all the electrons."}, "notes": ["A Bader charge is not an oxidation state: in a salt it's usually smaller, and in an alloy it also counts how the atoms share the space.", "Our own script averages the atoms' charges, and gives any maximum of the density on a bond between two like atoms of a non-metal or metalloid to those atoms.", "The remaining notes are on the crystal's structure and ground state.", "In a wide-gap oxide of Ti, V, Nb, Ta, Mo or W, the gap in r²SCAN is typically 0 to 15% below the measured edge of absorption, by our tests."], "structure": {"cell": {"a": 7.334, "b": 7.123, "c": 7.317, "beta": 118.73}, "sites": [["Ti", "4c", 0.25, 0.25, 0], ["P", "4e", 0, 0.1286, 0.25], ["O", "8f", 0.1034, 0.2538, 0.1567], ["O", "8f", 0.1644, -0.0027, 0.9199], ["F", "4e", 0, 0.6685, 0.25]], "relaxed_in": "r²SCAN", "starting_structure": "a calculated one from the Materials Project"}, "values": {"mean_charges_e": {"Ti": 2.49, "P": 3.91, "O": -1.43, "F": -0.7}, "mean_basin_volumes_Å3": {"Ti": 6.7, "P": 2.7, "O": 15.2, "F": 13.6}}, "ground_state": {"method": "r²SCAN", "program": "our DFT code", "energy_above_hull_meV_per_atom": 0, "magnetic_order": "none"}, "run_times": {"this_property": ["Our DFT code, r²SCAN single point with Bader charges (14 atoms, 243 k-points): 30 s on 4 vCPUs (AMD EPYC)."]}}